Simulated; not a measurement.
{"layers_of": "EtCp", "formula": "C7H9", "series": "Only the coverage changes.", "abbreviations": {"EtCp": "ethylcyclopentadienyl, C7H9"}, "face": "δ-Ni₂Si(100)", "about": "Part of a network of reactions for the thermal atomic layer deposition of Ni2Si on itself. The slab was cut from the crystal at rev-vdW-DF2's lattice (a = 5.016, b = 3.715, c = 7.040 Å), and is 6.9 Å thick, with its lowest 44% of atoms held and Ni outermost. In rev-vdW-DF2 it had the lowest surface energy, by only 1 to 3%, of 57 endings of 9 low-index faces that aren't polar, each in its smallest cell, at chemical potentials midway between those of the film's equilibria with its two neighbouring solids. In rev-vdW-DF2's tests of this slab with Cl, CO and an adatom, a finer k-mesh than the energies' moved an energy of adsorption by up to 0.007 eV (0.5%), a wider cell (where the site was the same) by 0.009 eV (0.7%), and more held layers by 0.07 eV (5.0%), where the percentages are of those energies' mean size. The film is taken to be this form of the crystal, though it may grow in another, or be amorphous.", "method": "Plane-wave PAW DFT in our DFT code. rev-vdW-DF2 made the structures and vibrations, from starts that learned potentials proposed, and r²SCAN+rVV10, optB88-vdW and RPBE are single points on those structures. optB88-vdW is close kin to rev-vdW-DF2, so their agreement shows little. RPBE has no dispersion, so it binds large fragments too weakly, to the slab and to each other. A star marks what is adsorbed. Energies are electronic, with no zero-point energy unless they say so. PET-MAD ran with D3 dispersion. The slab is Ni48Si24, with its lowest 32 atoms held, in a cell of 1.05 nm² by 27.5 Å, with a dipole correction. Its k-mesh is 2×2 shifted for structures and 3×3 for energies, which are extrapolated from a Gaussian smearing of 0.2 eV. Each energy had a search for lower electronic states. rev-vdW-DF2's also tested for a magnet, and the other methods have spin only where it found one. Each layer is the lowest that was found with every copy whole and touching the slab, and with no atom of the slab over about 1.8 Å from its site. It has to repeat with the cell, so an order that doesn't fit is missed. Copies may not come within bonding distance, of about 1.25 single bonds, except by metal, Si or B atoms, or as bare P. Nothing here tests a layer against breaking up, or against a compound of the film. The cell holds only a few copies, and some counts can't pack evenly in it. So where the binding jumps, and by how much, depends on the cell as well as on the ligand. ", "known_errors": ["Against 9 binding energies of H, O and small molecules on Ru, Rh and Ir, derived from measurements, the mean absolute error was 0.33 eV (29% of the mean size) in rev-vdW-DF2, 0.49 (43%) in r²SCAN+rVV10, 0.33 (29%) in optB88-vdW and 0.29 (25%) in RPBE. In rev-vdW-DF2, all of them were too strong. RPBE's error is mostly that of NH₃ and two alkanes, which it binds too weakly or not at all. In rev-vdW-DF2, 7 differences between them of over 0.2 eV (0.61 on average) were 25% off, and 100% had the right sign. So rev-vdW-DF2 missed our pass mark (0.2 eV and 25%, with differences under 50% off and 85% right in sign). Trends between faces are barely tested. No measured case had a halogen, a precursor or a large ligand, or was on Mo or a compound.", "Against the 7 densest layers seen in vacuum on Ru and Rh, the mean absolute error was 0.10 of a layer (17% of the mean size) in rev-vdW-DF2, 0.14 (23%) in r²SCAN+rVV10, 0.10 (17%) in optB88-vdW and 0.08 (14%) in RPBE. Ours end where one more molecule binds by under 30 kT, partly at assumed temperatures, and Cl's and Br's were 56% and 31% too dense in rev-vdW-DF2, though slow sticking may limit the measured ones. Against 2 measured falls of binding with coverage on Ru, the mean absolute error was 0.18 eV (41% of the mean size) in rev-vdW-DF2, 0.15 (34%) in r²SCAN+rVV10, 0.18 (40%) in optB88-vdW and 0.07 (16%) in RPBE. So rev-vdW-DF2 met our pass mark (20% in the layers, and 0.2 eV and 50% in the falls). No measured case was of a large ligand, or on Mo or a compound.", "For 42 random fragments and faces, a search twice as long from another seed differed by 0.010 eV a copy on average over 216 counts (4% of their mean change with coverage), and 0.24 at worst, where no atom of the slab had moved by over 0.8 Å. Where one had, it was 0.037 eV a copy on average over 69 counts (11% of their mean change with coverage), and 0.23 at worst.", "In 54 random cases with no spin in the narrower cells, VASP's r²SCAN+rVV10 gave the changes in a copy's mean energy with coverage within 0.011 eV of this program's on average (2.4% of their mean size), and 0.05 eV at worst."], "search": "At each count the learned potential PET-MAD began 80 to 112 relaxations, of ordered and random arrangements and of changes to the lowest. Another learned potential also ranked the lowest, with short anneals. DFT relaxed up to 5 of each count, and a lower one may exist.", "reaction": "7 CH4(g) → (EtCp)* + 9.5 H2(g)", "how_to_read": "A further copy's energy is the mean for those added since the row before. Structures have z from the clean slab's highest atom, and leave out H. Distances between copies leave out H.", "clean_face_in_rev-vdW-DF2": {"sides_Å": [[10.24, 0.0], [-0.55, 10.22]], "repeats_of_its_smallest_cell": 4, "work_function_eV": 4.95, "highest_atoms_Å": "Ni 7.19 0.84 -2.36; Ni 4.50 3.40 -2.36; Ni 9.34 8.51 -2.36; Ni 1.80 5.95 -2.36; Ni 5.19 6.83 -1.86; Ni 2.49 9.38 -1.86; Ni 7.89 4.27 -1.86; Ni 0.35 1.72 -1.85; Ni 6.86 8.59 -1.33; Ni 4.71 0.92 -1.33; Ni 9.55 6.03 -1.33; Ni 2.01 3.48 -1.33; Si 8.38 10.20 -0.63; Si 6.24 2.53 -0.63; Si 0.85 7.64 -0.63; Si 3.54 5.09 -0.63; Si 4.67 8.98 -0.65; Si 2.52 1.31 -0.65; Si 7.36 6.42 -0.64; Si -0.17 3.87 -0.65; Ni 3.08 7.30 -0.69; Ni 0.39 9.86 -0.69; Ni 5.78 4.75 -0.69; Ni 8.47 2.20 -0.69; Ni 6.74 0.36 0.00; Ni 4.04 2.91 0.00; Ni 8.88 8.02 0.00; Ni 1.34 5.47 0.00"}, "layers": [{"copies": 1, "per_nm²": 1.0, "each_further_copy_eV": {"rev-vdW-DF2": 5.38, "r²SCAN+rVV10": 6.09, "optB88-vdW": 5.4, "RPBE": 7.61, "range": "2.23 eV, 36% of their mean size (0.71 eV without RPBE)", "signs": "agree"}, "in_rev-vdW-DF2": {"copies_by_their_bonds": {"C to 1 Ni (×4)": 1}, "bonds_to_the_slab_Å": {"C–Ni": "2.10 to 2.13"}, "mean_bader_charge_e": -0.23, "work_function_eV": 4.28, "largest_move_of_a_slab_atom_Å": 0.37, "structure_Å": "C 6.79 5.04 2.93; C 7.35 3.68 2.55; C 6.33 2.64 2.24; C 6.61 1.24 2.09; C 5.38 0.55 1.82; C 4.30 1.57 1.81; C 4.92 2.83 2.10"}}, {"copies": 2, "per_nm²": 1.9, "each_further_copy_eV": {"rev-vdW-DF2": 5.6, "r²SCAN+rVV10": 6.27, "optB88-vdW": 5.62, "RPBE": 8.03, "range": "2.43 eV, 38% of their mean size (0.67 eV without RPBE)", "signs": "agree"}, "mean_of_all_copies_eV": {"rev-vdW-DF2": 5.49, "r²SCAN+rVV10": 6.18, "optB88-vdW": 5.51, "RPBE": 7.82}, "in_rev-vdW-DF2": {"copies_by_their_bonds": {"C to 1 Ni (×4)": 2}, "bonds_to_the_slab_Å": {"C–Ni": "2.07 to 2.17"}, "to_the_nearest_other_copy_Å": "3.65", "mean_bader_charge_e": -0.31, "work_function_eV": 3.81, "largest_move_of_a_slab_atom_Å": 0.34, "structure_Å": "C 1.81 1.10 3.42; C 1.14 2.24 2.64; C 2.07 3.35 2.28; C 1.70 4.72 2.08; C 2.87 5.46 1.72; C 4.01 4.50 1.70; C 3.48 3.22 2.09; C 4.50 8.25 3.42; C 5.67 7.65 2.64; C 6.73 8.64 2.28; C 8.11 8.34 2.08; C 8.79 9.55 1.72; C 7.77 10.63 1.70; C 6.52 10.04 2.09"}}, {"copies": 3, "per_nm²": 2.9, "each_further_copy_eV": {"rev-vdW-DF2": 6.96, "r²SCAN+rVV10": 7.92, "optB88-vdW": 6.63, "RPBE": 9.49, "range": "2.86 eV, 37% of their mean size (1.29 eV without RPBE)", "signs": "agree"}, "mean_of_all_copies_eV": {"rev-vdW-DF2": 5.98, "r²SCAN+rVV10": 6.76, "optB88-vdW": 5.88, "RPBE": 8.38}, "in_rev-vdW-DF2": {"copies_by_their_bonds": {"C to 1 Ni (×3)": 2, "C to 1 Ni (×2)": 1}, "bonds_to_the_slab_Å": {"C–Ni": "2.04 to 2.31"}, "to_the_nearest_other_copy_Å": "3.11 to 3.39", "mean_bader_charge_e": -0.28, "work_function_eV": 4.22, "largest_move_of_a_slab_atom_Å": 0.51, "structure_Å": "C 10.66 12.09 2.99; C 10.65 10.60 2.68; C 9.32 10.06 2.28; C 9.03 8.66 2.09; C 7.64 8.52 1.79; C 7.06 9.88 1.78; C 8.13 10.77 2.12; C 8.03 5.31 3.90; C 7.99 4.50 2.60; C 6.62 3.97 2.31; C 5.55 4.76 1.74; C 4.33 3.94 1.83; C 4.72 2.66 2.31; C 6.12 2.71 2.61; C 3.91 9.37 3.78; C 4.37 8.02 3.21; C 3.23 7.12 2.89; C 2.26 7.32 1.84; C 1.26 6.24 1.99; C 1.65 5.46 3.10; C 2.85 5.99 3.63"}}, {"copies": 4, "per_nm²": 3.8, "each_further_copy_eV": {"rev-vdW-DF2": 7.51, "r²SCAN+rVV10": 8.36, "optB88-vdW": 7.38, "RPBE": 9.67, "range": "2.29 eV, 28% of their mean size (0.98 eV without RPBE)", "signs": "agree"}, "mean_of_all_copies_eV": {"rev-vdW-DF2": 6.36, "r²SCAN+rVV10": 7.16, "optB88-vdW": 6.26, "RPBE": 8.7}, "in_rev-vdW-DF2": {"copies_by_their_bonds": {"C to 1 Ni (×2); C to 2 Ni": 1, "C to 1 Ni and 1 Si; H to 1 Ni": 1, "C to 1 Ni (×2)": 1, "C to 1 Ni (×3)": 1}, "bonds_to_the_slab_Å": {"C–Ni": "2.04 to 2.27", "C–Si": "1.99", "H–Ni": "1.73"}, "to_the_nearest_other_copy_Å": "3.02 to 3.41", "mean_bader_charge_e": -0.37, "work_function_eV": 4.09, "largest_move_of_a_slab_atom_Å": 0.47, "structure_Å": "C -0.18 12.52 4.14; C -0.80 12.34 2.74; C -0.75 10.91 2.30; C 0.43 10.30 1.74; C 0.17 8.89 1.61; C -1.19 8.65 2.03; C -1.72 9.93 2.46; C 7.62 7.93 5.41; C 6.45 7.62 4.47; C 6.79 6.76 3.29; C 6.21 6.81 2.06; C 6.73 5.71 1.21; C 7.74 5.05 2.06; C 7.75 5.66 3.28; C 1.19 7.50 5.95; C 1.39 8.20 4.60; C 1.87 7.28 3.52; C 3.00 7.48 2.72; C 3.12 6.39 1.78; C 1.99 5.50 2.06; C 1.25 6.07 3.11; C 5.65 3.74 5.20; C 4.88 3.93 3.89; C 5.01 2.77 2.95; C 6.10 1.91 2.77; C 5.74 0.83 1.89; C 4.33 1.05 1.55; C 3.91 2.27 2.16"}}, {"copies": 5, "per_nm²": 4.8, "each_further_copy_eV": {"rev-vdW-DF2": 8.51, "r²SCAN+rVV10": 9.39, "optB88-vdW": 8.22, "RPBE": 11.14, "range": "2.92 eV, 31% of their mean size (1.17 eV without RPBE)", "signs": "agree"}, "mean_of_all_copies_eV": {"rev-vdW-DF2": 6.79, "r²SCAN+rVV10": 7.61, "optB88-vdW": 6.65, "RPBE": 9.19}, "in_rev-vdW-DF2": {"copies_by_their_bonds": {"C to 1 Ni (×2)": 3, "C to 1 Ni and 1 Si; H to 1 Ni": 1, "C to 1 Ni": 1}, "bonds_to_the_slab_Å": {"C–Ni": "2.01 to 2.25", "C–Si": "1.99", "H–Ni": "1.71"}, "to_the_nearest_other_copy_Å": "2.99 to 3.23", "mean_bader_charge_e": -0.3, "work_function_eV": 4.07, "largest_move_of_a_slab_atom_Å": 0.48, "structure_Å": "C 2.68 7.71 5.26; C 2.45 7.74 3.74; C 1.91 6.47 3.18; C 2.47 5.72 2.11; C 1.68 4.51 1.95; C 0.64 4.58 2.95; C 0.80 5.74 3.69; C 7.05 3.02 5.73; C 6.49 1.73 5.14; C 6.97 1.44 3.75; C 7.88 2.17 2.99; C 8.26 1.43 1.82; C 7.49 0.18 1.88; C 6.67 0.25 3.04; C 6.28 6.70 5.84; C 6.18 7.51 4.54; C 6.54 6.74 3.30; C 5.94 6.78 2.07; C 6.61 5.80 1.17; C 7.70 5.23 1.99; C 7.64 5.78 3.23; C 2.21 3.28 6.07; C 3.36 3.85 5.24; C 3.71 3.09 4.00; C 3.34 1.74 3.70; C 3.95 1.36 2.51; C 4.70 2.51 1.99; C 4.54 3.55 2.98; C -0.12 10.04 6.00; C -0.84 10.65 4.80; C -0.52 9.94 3.51; C 0.31 10.38 2.49; C 0.51 9.32 1.53; C -0.35 8.22 1.98; C -0.94 8.62 3.18"}}], "denser_layers": "With 6 copies PET-MAD's relaxations left no such layer: two copies came within bonding distance (64 starts). DFT didn't try that count. So the last row is where the search ended, and a real layer may saturate before or after it.", "whether_the_methods_agree_on_further_copies": {"margin_eV": 0.05, "on_each_member's_sign": {"agree": 5, "disagree": 0}, "on_each_pair's_order": {"agree": 10, "disagree": 0}}, "run_times": ["a search for a fragment's layers with the learned potential PET-MAD (200 atoms): 7,897 s on 16 vCPUs (AMD EPYC).", "anneals by molecular dynamics, and relaxations with a learned potential, and not DFT, 5 runs (88 to 152 atoms): 117 to 144 s each on one shared H100.", "relaxations with a learned potential, and not DFT, 5 runs (88 to 152 atoms): 2 to 4 s each on one shared H100.", "rev-vdW-DF2 relaxation of a slab in our DFT code, 23 runs (72 to 152 atoms): 23 to 649 s each on 16 vCPUs (AMD EPYC, Intel Xeon).", "rev-vdW-DF2 single point on a slab in our DFT code, with a search for lower electronic states, 7 runs (72 to 152 atoms): 22 to 358 s each on 16 vCPUs (AMD EPYC).", "r²SCAN+rVV10 single point on a slab in our DFT code, with a search for lower electronic states, 6 runs (72 to 152 atoms): 99 to 210 s each on 16 vCPUs (AMD EPYC).", "optB88-vdW single point on a slab in our DFT code, with a search for lower electronic states, 6 runs (72 to 152 atoms): 43 to 79 s each on 16 vCPUs (AMD EPYC).", "RPBE single point on a slab in our DFT code, with a search for lower electronic states, 6 runs (72 to 152 atoms): 30 to 75 s each on 16 vCPUs (AMD EPYC)."]}